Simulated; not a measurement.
{"formula": "Ti6IrPd", "space_group": "I4/mmm", "property": "electric field gradients and quadrupole couplings", "method": {"name": "r²SCAN", "program": "our DFT code", "known_error": "These runs use's own PAW data, which differ from the ground state's."}, "notes": ["The gradients are for atoms at rest. Vzz is the tensor's principal value of largest size. A coupling is the size of eQVzz/h, for the isotope's tabulated quadrupole moment Q (Stone, IAEA, INDC(NDS)-0833, 2021). A site's number counts its element's sites in the structure's order.", "Spin–orbit coupling is left out, which can move the gradients at and beside Ir. In our tests it moved some heavy elements' by next to nothing, and Bi's in Bi₂Se₃ by over half."], "caution": "Some of these results are doubtful; see the notes after them.", "values": {"sites": {"Ti1": {"Vzz_1e21_V_per_m2": 3.91, "asymmetry": 0.0, "isotope": "49Ti", "quadrupole_coupling_size_MHz": 23.4, "highest_NQR_line_MHz": 5.01}, "Ti2": {"Vzz_1e21_V_per_m2": -0.96, "asymmetry": 0.3, "isotope": "49Ti", "quadrupole_coupling_size_MHz": 5.72, "highest_NQR_line_MHz": 1.22}, "Ir": {"Vzz_1e21_V_per_m2": -27.2, "asymmetry": 0.0, "Vzz_axis": "along c", "isotope": "191Ir", "quadrupole_coupling_size_MHz": 536, "highest_NQR_line_MHz": 268}, "Pd": {"Vzz_1e21_V_per_m2": -5.43, "asymmetry": 0.0, "isotope": "105Pd", "quadrupole_coupling_size_MHz": 86.6, "highest_NQR_line_MHz": 26.0}}}, "structure": {"cell": {"a": 4.378, "c": 13.344}, "sites": [["Ti", "4e", 0, 0, 0.2487], ["Ti", "8g", 0, 0.5, 0.1185], ["Ir", "2a", 0, 0, 0], ["Pd", "2b", 0, 0, 0.5]], "relaxed_in": "r²SCAN", "starting_structure": "a calculated one from the Alexandria database"}, "ground_state": {"method": "r²SCAN", "program": "our DFT code", "energy_above_hull_meV_per_atom": 55, "magnetic_order": "none"}, "notes_on_the_results": {"notes": ["By Löwdin's projections in our DFT code, Ir's d orbitals hold 8.07 electrons, and dxy + dx²−y² − (dxz + dyz)/2 − dz² is +0.02, with z along the axis of Vzz. These counts move charge from anions to cations, so they compare only between sites with like neighbours, and to about 0.03 electron. A positive imbalance makes Vzz more positive, but uneven p orbitals, which aren't counted, often outweigh it.", "The gradient at Pd is what is left of large parts that cancel. In our repeats of gradients over 0.3 × 10²¹ V/m² that passed our other checks, our DFT code's and VASP's sizes differed by over a quarter at 3 of 36 sites of Pd.", "The gradient at Ir is less sure than the known error says.", "At Ti1, Ti2 and Pd, a coarser mesh of k-points may change the gradient by up to a quarter, or by 0.04 × 10²¹ V/m² where it is small.", "The remaining notes are on the crystal's structure and ground state.", "Another structure of this formula, one from OQMD in space group Pm-3, lies 54 meV per atom below the crystal."]}, "run_times": {"this_property": ["Our DFT code, r²SCAN single point with electric field gradients (8 atoms, 3,087 k-points): 2.5 min on 4 vCPUs (Intel Xeon).", "Our DFT code, r²SCAN single point with electric field gradients on a coarser k-mesh as a check (8 atoms, 1,728 k-points): 95 s on 4 vCPUs (Intel Xeon).", "Our DFT code, r²SCAN single point (8 atoms, 800 k-points): 32 s on 4 vCPUs (Intel Xeon).", "Together these used 18 vCPU-minutes."]}}